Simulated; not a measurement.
{"formula": "Rb2InTiBr6", "space_group": "P2_1/c", "property": "Bader charges", "method": {"name": "r²SCAN+U+rVV10 (U = 1.4 eV on Ti), with Bader's analysis of the density", "program": "our DFT code", "known_error": "In our tests on over 100 crystals, our DFT code's and VASP's mean charges of an element differed by 0.01 e in the median, and by about 0.3 e at most, in perchlorates, where our DFT code's match a calculation with all the electrons."}, "notes": ["A Bader charge is not an oxidation state: in a salt it's usually smaller, and in an alloy it also counts how the atoms share the space.", "Our own script averages the atoms' charges, and gives any maximum of the density on a bond between two like atoms of a non-metal or metalloid to those atoms.", "The remaining notes are on the crystal's structure and ground state.", "In our tests on five chlorides and bromides, the gap in r²SCAN with a U was up to 1.5 eV too narrow.", "r²SCAN+U+rVV10 can choose the wrong magnetic order, or give one to a crystal that really has none.", "A U can give moments to a compound with one d electron that really has none, as it does the metal SrVO₃, and VO₂, whose ions really pair."], "structure": {"cell": {"a": 7.553, "b": 8.142, "c": 13.238, "beta": 123.23}, "sites": [["Rb", "4e", 0.2177, 0.0844, 0.7519], ["In", "2a", 0, 0, 0], ["Ti", "2d", 0.5, 0, 0.5], ["Br", "4e", 0.1676, 0.1669, 0.4574], ["Br", "4e", 0.2953, 0.7239, 0.4567], ["Br", "4e", 0.367, 0.0139, 0.2734]], "relaxed_in": "r²SCAN+U+rVV10 (U = 1.4 eV on Ti)", "starting_structure": "a calculated one from the Alexandria database"}, "values": {"mean_charges_e": {"Rb": 0.86, "In": 0.76, "Ti": 1.8, "Br": -0.71}, "mean_basin_volumes_Å3": {"Rb": 29.0, "In": 28.9, "Ti": 10.5, "Br": 40.0}}, "ground_state": {"method": "r²SCAN+U+rVV10", "program": "our DFT code", "energy_above_hull_meV_per_atom": 27, "magnetic_order": "antiferromagnetic"}, "notes_on_the_results": {"notes": ["The remaining notes are on the crystal's structure and ground state.", "The spins lie 7.6 Å or more apart and hardly couple, so they would be paramagnetic at all but the lowest temperatures."]}, "run_times": {"this_property": ["Our DFT code, r²SCAN+U+rVV10 single point with Bader charges (40 atoms, 32 k-points, spin-polarised): 3.5 min on 16 vCPUs (Intel Xeon)."]}}